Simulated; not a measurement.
{"formula": "C8H14N2O2", "space_group": "P-1", "property": "electric field gradients and quadrupole couplings", "method": {"name": "r²SCAN+rVV10", "program": "dft", "known_error": "In our tests on 74 crystals, 83 quadrupole couplings of various elements lay typically 10% from the measured ones, and within 25% four times in five, though small ones can be far off."}, "notes": ["The gradients are for atoms at rest. Vzz is the tensor's principal value of largest size. A coupling is the size of eQVzz/h, for the isotope's tabulated quadrupole moment Q (Stone, IAEA, INDC(NDS)-0833, 2021). A site's number counts its element's sites in the structure's order.", "Our tests had no ²H, and no ¹⁴N in a molecule. Where water or a CH₃, NH₃ or NH₄ group turns, a measured coupling is an average, and can be far smaller.", "The remaining notes are on the crystal's structure and ground state.", "In a crystal of molecules, the gap in r²SCAN+rVV10 was typically 35 to 45% narrower than by G₀W₀ in our tests."], "caution": "Some of these results are doubtful; see the notes after them.", "values": {"sites": {"C1": {"Vzz_1e21_V_per_m2": 0.87, "asymmetry": 0.26}, "C2": {"Vzz_1e21_V_per_m2": 0.64, "asymmetry": 0.11}, "C3": {"Vzz_1e21_V_per_m2": 1.15, "asymmetry": 0.62}, "C4": {"Vzz_1e21_V_per_m2": 3.46, "asymmetry": 0.07}, "C5": {"Vzz_1e21_V_per_m2": 2.98, "asymmetry": 0.94}, "C6": {"Vzz_1e21_V_per_m2": 2.79, "asymmetry": 0.54}, "C7": {"Vzz_1e21_V_per_m2": -1.9, "asymmetry": 0.04}, "C8": {"Vzz_1e21_V_per_m2": 1.5, "asymmetry": 0.12}, "H1": {"Vzz_1e21_V_per_m2": 2.82, "asymmetry": 0.03, "isotope": "2H", "quadrupole_coupling_size_MHz": 0.195, "highest_NQR_line_MHz": 0.147}, "H2": {"Vzz_1e21_V_per_m2": 2.74, "asymmetry": 0.03, "isotope": "2H", "quadrupole_coupling_size_MHz": 0.189, "highest_NQR_line_MHz": 0.143}, "H3": {"Vzz_1e21_V_per_m2": 2.68, "asymmetry": 0.06, "isotope": "2H", "quadrupole_coupling_size_MHz": 0.185, "highest_NQR_line_MHz": 0.142}, "H4": {"Vzz_1e21_V_per_m2": 2.73, "asymmetry": 0.04, "isotope": "2H", "quadrupole_coupling_size_MHz": 0.188, "highest_NQR_line_MHz": 0.143}, "H5": {"Vzz_1e21_V_per_m2": 2.81, "asymmetry": 0.03, "isotope": "2H", "quadrupole_coupling_size_MHz": 0.194, "highest_NQR_line_MHz": 0.147}, "H6": {"Vzz_1e21_V_per_m2": 2.75, "asymmetry": 0.04, "isotope": "2H", "quadrupole_coupling_size_MHz": 0.19, "highest_NQR_line_MHz": 0.144}, "H7": {"Vzz_1e21_V_per_m2": 2.69, "asymmetry": 0.03, "isotope": "2H", "quadrupole_coupling_size_MHz": 0.186, "highest_NQR_line_MHz": 0.141}, "H8": {"Vzz_1e21_V_per_m2": 2.77, "asymmetry": 0.03, "isotope": "2H", "quadrupole_coupling_size_MHz": 0.191, "highest_NQR_line_MHz": 0.145}, "H9": {"Vzz_1e21_V_per_m2": 2.77, "asymmetry": 0.07, "isotope": "2H", "quadrupole_coupling_size_MHz": 0.192, "highest_NQR_line_MHz": 0.147}, "H10": {"Vzz_1e21_V_per_m2": 2.79, "asymmetry": 0.08, "isotope": "2H", "quadrupole_coupling_size_MHz": 0.193, "highest_NQR_line_MHz": 0.149}, "H11": {"Vzz_1e21_V_per_m2": 2.72, "asymmetry": 0.04, "isotope": "2H", "quadrupole_coupling_size_MHz": 0.188, "highest_NQR_line_MHz": 0.143}, "H12": {"Vzz_1e21_V_per_m2": 2.74, "asymmetry": 0.09, "isotope": "2H", "quadrupole_coupling_size_MHz": 0.189, "highest_NQR_line_MHz": 0.146}, "H13": {"Vzz_1e21_V_per_m2": 2.73, "asymmetry": 0.05, "isotope": "2H", "quadrupole_coupling_size_MHz": 0.188, "highest_NQR_line_MHz": 0.144}, "H14": {"Vzz_1e21_V_per_m2": 2.7, "asymmetry": 0.03, "isotope": "2H", "quadrupole_coupling_size_MHz": 0.186, "highest_NQR_line_MHz": 0.141}, "O1": {"Vzz_1e21_V_per_m2": -13.7, "asymmetry": 0.43, "isotope": "17O", "quadrupole_coupling_size_MHz": 8.49, "highest_NQR_line_MHz": 2.46}, "O2": {"Vzz_1e21_V_per_m2": 22.7, "asymmetry": 0.73, "isotope": "17O", "quadrupole_coupling_size_MHz": 14.0, "highest_NQR_line_MHz": 3.88}, "N1": {"Vzz_1e21_V_per_m2": -9.31, "asymmetry": 0.13, "Vzz_axis": "at 85° to its shortest bond (to C)", "isotope": "14N", "quadrupole_coupling_size_MHz": 4.6, "highest_NQR_line_MHz": 3.6}, "N2": {"Vzz_1e21_V_per_m2": 2.9, "asymmetry": 0.63, "Vzz_axis": "towards a neighbouring O", "isotope": "14N", "quadrupole_coupling_size_MHz": 1.43, "highest_NQR_line_MHz": 1.3}}}, "structure": {"cell": {"a": 6.769, "b": 7.129, "c": 8.675, "alpha": 83.71, "beta": 84.57, "gamma": 83.69}, "sites": [["C", "2i", -0.0053, 0.007, 0.2294], ["C", "2i", 0.0785, 0.7076, 0.6217], ["C", "2i", 0.0798, 0.1355, 0.3305], ["C", "2i", 0.2084, 0.3001, 0.9677], ["C", "2i", 0.2727, 0.2135, 0.2534], ["C", "2i", 0.3061, 0.5215, 0.1384], ["C", "2i", 0.363, 0.5083, 0.2975], ["C", "2i", 0.4421, 0.0594, 0.2248], ["H", "2i", 0.0323, 0.6324, 0.5303], ["H", "2i", 0.0733, 0.91, 0.869], ["H", "2i", 0.0491, 0.3171, 0.9519], ["H", "2i", 0.1223, 0.0663, 0.7012], ["H", "2i", 0.1124, 0.6056, 0.7214], ["H", "2i", 0.1061, 0.8996, 0.1846], ["H", "2i", 0.129, 0.0505, 0.4352], ["H", "2i", 0.2169, 0.7681, 0.5775], ["H", "2i", 0.2858, 0.392, 0.8787], ["H", "2i", 0.266, 0.1533, 0.9558], ["H", "2i", 0.3999, 0.9601, 0.1496], ["H", "2i", 0.419, 0.6145, 0.3571], ["H", "2i", 0.4275, 0.8753, 0.8306], ["H", "2i", 0.4772, 0.9817, 0.336], ["O", "2i", 0.3099, 0.6594, 0.0397], ["O", "2i", 0.374, 0.2687, 0.5008], ["N", "2i", 0.2461, 0.3502, 0.1185], ["N", "2i", 0.3433, 0.3373, 0.3642]], "relaxed_in": "r²SCAN+rVV10", "starting_structure": "a measured one from the Crystallography Open Database"}, "ground_state": {"method": "r²SCAN+rVV10", "program": "dft", "energy_above_hull_meV_per_atom": 198, "magnetic_order": "none"}, "notes_on_the_results": {"notes": ["By Löwdin's projections, N1's p orbital along the axis of Vzz holds 1.59 electrons, and the two across it 1.17 each on average; N2's p orbital along the axis of Vzz holds 1.03 electrons, and the two across it 1.24 each on average. These counts move charge from anions to cations, so they compare only between sites with like neighbours, and to about 0.03 electron. In our tests such counts followed large changes of a gradient, but not always those of about 10%.", "Where the asymmetry is near 1, Vzz's sign and axis say little.", "The remaining notes are on the crystal's structure and ground state.", "Its volume ends 7% smaller than in the measured structure from which it began. The calculation leaves out thermal and zero-point expansion.", "Another structure of this formula, in space group Pbca, made of separate C₄H₇ON molecules, lies 66 meV per atom below the crystal."]}, "run_times": {"this_property": ["r²SCAN+rVV10 single point with electric field gradients (52 atoms, 108 k-points): 41 s on 16 vCPUs (Intel Xeon).", "r²SCAN+rVV10 single point (52 atoms, 108 k-points): 47 s on 16 vCPUs (Intel Xeon).", "Together these used 23 vCPU-minutes."]}}